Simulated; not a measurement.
{"formula": "K3SeF7", "space_group": "P4/mbm", "property": "band gap", "method": {"name": "HSE06, without phonons or spin–orbit coupling, but for the values that name the coupling", "program": "dft", "known_error": "In our tests on crystals other than halides to which it gave 4 to 6 eV, HSE06 missed 14 measured band gaps by 0.4 eV on average, nearly always too narrow, and 28 edges of absorption by as much, either way."}, "values": {"band_gap_eV": 5.58, "gap_type": "indirect", "valence_top_at": "Z", "conduction_bottom_at": "M", "least_direct_gap_eV": 5.81, "least_direct_gap_at": "M", "band_gap_with_spin_orbit_eV": 5.53}, "structure": {"cell": {"a": 7.893, "c": 5.766}, "sites": [["K", "2a", 0, 0, 0], ["K", "4h", 0.1876, 0.6876, 0.5], ["Se", "2d", 0, 0.5, 0], ["F", "2b", 0, 0, 0.5], ["F", "4g", 0.1735, 0.6735, 0], ["F", "8k", 0.3823, 0.8823, 0.2469]], "relaxed_in": "r²SCAN", "starting_structure": "a calculated one from the Alexandria database"}, "ground_state": {"method": "r²SCAN", "program": "dft", "energy_above_hull_meV_per_atom": 35, "band_gap_eV": 4.58, "magnetic_order": "none"}, "notes_on_the_results": {"notes": ["The gap with spin–orbit coupling is HSE06's, less the 0.05 eV that the coupling takes from the gap in r²SCAN on this structure."]}, "run_times": {"this_property": ["HSE06 single point (22 atoms, 16 k-points): 6 s on 16 vCPUs (AMD EPYC).", "r²SCAN+SOC single point with band energies (22 atoms, 24 k-points, with a search for the band edges over many further k-points): 18 s on 16 vCPUs (Intel Xeon).", "Together these used 6.4 vCPU-minutes.", "Of these, the runs added for a study of the band edges with spin–orbit coupling (methods run: r²SCAN+SOC) used 4.8 vCPU-minutes.", "A calculation may also rest on runs that weren't added for it."]}}